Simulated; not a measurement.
{"formula": "Mg3MnTe4", "space_group": "Pmn2_1", "property": "electric field gradients and quadrupole couplings", "method": {"name": "r²SCAN+rVV10", "program": "dft", "known_error": "In our tests on 74 crystals, none a known magnet or with a U, 83 quadrupole couplings lay typically 10% from the measured ones, but small ones can be far off, and in four salts with nearly degenerate d orbitals Fe's Mössbauer splittings were mostly 1.6 to 3 times too large."}, "notes": ["The gradients are for atoms at rest. Vzz is the tensor's principal value of largest size. A coupling is the size of eQVzz/h, for the isotope's tabulated quadrupole moment Q (Stone, IAEA, INDC(NDS)-0833, 2021). A site's number counts its element's sites in the structure's order.", "Spin–orbit coupling is left out, which can move the gradients at and beside Te. In our tests it moved some heavy elements' by next to nothing, and Bi's in Bi₂Se₃ by over half.", "The gradients are those of the magnetic state, whose order, uneven filling of the orbitals or slight distortion can give a site a gradient or an asymmetry that the structure's symmetry forbids. Where it makes a site's atoms differ, the largest is given. An NQR line leaves out the hyperfine field of that order, which would split it.", "The remaining notes are on the crystal's structure and ground state.", "Without a U, the gap in r²SCAN+rVV10 of a compound with moments on an open d shell can be several times too narrow.", "With spin–orbit coupling a gap in r²SCAN+rVV10 is usually too narrow, so it needn't be nearer the real one than the gap without.", "r²SCAN+rVV10 can choose the wrong magnetic order, or give one to a crystal that really has none."], "caution": "The crystal's structure or ground state is in some doubt; see the notes after the results.", "values": {"sites": {"Mg1": {"Vzz_1e21_V_per_m2": 0.06, "asymmetry": 0.08, "isotope": "25Mg", "quadrupole_coupling_size_MHz": 0.29, "highest_NQR_line_MHz": 0.087}, "Mg2": {"Vzz_1e21_V_per_m2": 0.048, "asymmetry": 0.56, "isotope": "25Mg", "quadrupole_coupling_size_MHz": 0.229, "highest_NQR_line_MHz": 0.065}, "Mn": {"Vzz_1e21_V_per_m2": 0.053, "asymmetry": 0.2, "Vzz_axis": "at 53° to its shortest bond (to Te)", "isotope": "55Mn", "quadrupole_coupling_size_MHz": 0.419, "highest_NQR_line_MHz": 0.125}, "Te1": {"Vzz_1e21_V_per_m2": 1.53, "asymmetry": 0.76}, "Te2": {"Vzz_1e21_V_per_m2": 1.86, "asymmetry": 0.14}, "Te3": {"Vzz_1e21_V_per_m2": 1.45, "asymmetry": 0.22}}}, "structure": {"cell": {"a": 9.067, "b": 7.847, "c": 7.399}, "sites": [["Mg", "2a", 0, 0.1649, 0], ["Mg", "4b", 0.2496, 0.3327, 0.4995], ["Mn", "2a", 0, 0.8326, 0.4994], ["Te", "2a", 0, 0.161, 0.6224], ["Te", "2a", 0, 0.8318, 0.1298], ["Te", "4b", 0.2468, 0.6688, 0.622]], "relaxed_in": "r²SCAN+rVV10", "starting_structure": "a calculated one from the Alexandria database"}, "ground_state": {"method": "r²SCAN+rVV10", "program": "dft", "energy_above_hull_meV_per_atom": 14, "magnetic_order": "antiferromagnetic"}, "notes_on_the_results": {"notes": ["By Löwdin's projections, Mn's d orbitals hold 5.34 electrons, and dxy + dx²−y² − (dxz + dyz)/2 − dz² is 0.00, with z along the axis of Vzz. These counts move charge from anions to cations, so they compare only between sites with like neighbours, and to about 0.03 electron. A positive imbalance makes Vzz more positive, but uneven p orbitals, which aren't counted, often outweigh it.", "The remaining notes are on the crystal's structure and ground state.", "The ground state's band edges weren't searched for again with spin–orbit coupling, so its gap with that may be too wide."]}, "run_times": {"this_property": ["r²SCAN+rVV10 single point with electric field gradients (32 atoms, 40 k-points, spin-polarised): 97 s on 16 vCPUs (AMD EPYC).", "r²SCAN+rVV10 single point (32 atoms, 40 k-points, spin-polarised): 88 s on 16 vCPUs (AMD EPYC).", "Together these used 49 vCPU-minutes."]}}